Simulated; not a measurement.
{"formula": "YOs4P12", "space_group": "Im-3", "property": "plasma frequency and Fermi velocity", "method": {"name": "r²SCAN", "program": "The DFT code and BoltzTraP2 26.3.1", "known_error": "In our tests on 28 metals, its plasma frequencies missed the measured ones by 13% in the median and were mostly too high, most of all in the magnets Fe and FeSn, at 1.7 and 2.6 times the measured."}, "notes": ["BoltzTraP2 interpolated the bands from 57 irreducible k-points. The sums over the Fermi surface are at 300 K, without spin–orbit coupling. The plasma frequency is Drude's, unscreened. All electrons are taken to have one mean free path λ, which isn't calculated. Correlations that make electrons heavier are left out."], "values": {"plasma_frequency_eV": 1.7, "rms_fermi_velocity_1e5_m_per_s": 2.49, "resistivity_times_mean_free_path_1e-16_ohm_m2": 46.3}, "structure": {"cell": {"a": 8.08}, "sites": [["Y", "2a", 0, 0, 0], ["Os", "8c", 0.25, 0.25, 0.25], ["P", "24g", 0, 0.1423, 0.3564]], "relaxed_in": "r²SCAN", "starting_structure": "a calculated one from the Materials Cloud three-dimensional crystals database, as copied in the data set Massive Atomic Diversity"}, "ground_state": {"method": "r²SCAN", "program": "dft", "energy_above_hull_meV_per_atom": 48, "magnetic_order": "none"}, "notes_on_the_results": {"notes": ["On their own k-mesh, these sums have 0.28 states per eV and atom at the Fermi level."]}, "run_times": {"this_property": ["r²SCAN single point with band energies (17 atoms, 6×6×6 k-mesh, bands at 23 k-points): 13 s on 4 vCPUs (AMD EPYC).", "r²SCAN single point with band energies, 2 runs (17 atoms, 6×6×6 k-mesh): 8 s (bands at 57 k-points) and 21 s (bands at 320 k-points) on 16 vCPUs (AMD EPYC).", "BoltzTraP2, band interpolation and Boltzmann transport, 2 runs (17 atoms, 6 bands): 2 s (23 irreducible k-points) and 2 s (57 irreducible k-points) on 4 vCPUs (AMD EPYC).", "Together these used 8.9 vCPU-minutes."]}}